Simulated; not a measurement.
{"formula": "Ag2Mo3OSe6", "space_group": "P-62m", "property": "band gap", "method": {"name": "HSE06, without phonons or spin–orbit coupling", "program": "dft", "known_error": "In our tests HSE06 left no gap in two magnets that are measured to have one of about 1 eV or more."}, "notes": ["The calculation keeps the crystal's symmetry, so it could miss a gap that needs orbitals or charges to order, or atoms to pair.", "The remaining notes are on the crystal's structure and ground state.", "r²SCAN can give a metal moments that are too large, or that the real one lacks, and can choose the wrong order."], "caution": "The crystal's structure or ground state is in some doubt; see the notes after the results.", "values": {"band_gap_eV": 0.0, "sizes_of_the_largest_moments_within_atomic_spheres_μB": {"O": 0.53}}, "structure": {"cell": {"a": 5.744, "c": 8.211}, "sites": [["Ag", "2c", "1/3", "2/3", 0], ["Mo", "3g", 0.3039, 0, 0.5], ["O", "1a", 0, 0, 0], ["Se", "2e", 0, 0, 0.2783], ["Se", "4h", "1/3", "2/3", 0.3074]], "relaxed_in": "r²SCAN", "starting_structure": "a calculated one, made by putting other elements into a structure from the Materials Project or the Crystallography Open Database and relaxing it with the learned potential PET-OMat"}, "ground_state": {"method": "r²SCAN", "program": "dft", "energy_above_hull_meV_per_atom": 470, "band_gap_eV": 0.0, "magnetic_order": "antiferromagnetic", "kind_of_order_is_decided_in_this_method": false}, "notes_on_the_results": {"notes": ["The remaining notes are on the crystal's structure and ground state.", "The magnetic order is undecided, since the lowest states are too close to rank with confidence."]}, "run_times": {"this_property": ["HSE06 single point with band energies (24 atoms, 54 k-points, bands at 7 k-points, spin-polarised): 4.2 min on 32 vCPUs (AMD EPYC).", "PBEsol+U single point, 6 runs (24 atoms, 8 k-points, spin-polarised): 23 to 87 s each on 4 vCPUs (AMD EPYC), summing to 4.2 min.", "PBEsol+U search for the lowest filling of the orbitals (24 atoms, 8 k-points, spin-polarised, light settings): 11 min on 4 vCPUs (AMD EPYC).", "HSE06 single point with band energies, with its SCF unconverged (24 atoms, 54 k-points, bands at 7 k-points, spin-polarised): 7.8 min on 32 vCPUs (AMD EPYC).", "HSE06 single point with band energies (24 atoms, 54 k-points, bands at 7 k-points, spin-polarised): 31 min on 32 vCPUs (AMD EPYC).", "Together these used 24 vCPU-hours."]}}